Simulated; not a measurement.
{"series": "The ions of Mo(OH)X2, in the gas", "what_changes": "the ligand X", "about": "These values are gathered from the members' own records, and the series may have further members that aren't given here. A pair of members is compared in the methods that have both. The methods disagree on it if two put it in opposite orders, each by more than any stated margin, and it's otherwise too close to tell if one is within that margin. Signs are counted likewise. A percentage is null where the mean size is within the margin. Agreement between methods doesn't show that they're right.", "quantities": [{"quantity": "the vertical ionisation energy, in eV", "methods_and_checks": ["Single points in PySCF, in a triple-zeta basis with diffuse functions (quadruple zeta for CCSD(T)), on ωB97X-D3(BJ) structures, with a shared spin–orbit shift and, unless the value is vertical, zero-point energy. A member may never have been made. The check that follows covers only the members that are marked as within it. On 24 measured vertical ionisation energies of transition metals' compounds (d⁰ and d¹⁰ halides and oxides, metallocenes and two carbonyls), ωB97M-V is off by a mean of 0.22 eV (2.3%), which passes the limit of 5% that was set beforehand, as do its trends."], "members": [{"member": "MoCp2(OH) (X = Cp)", "ωB97M-V": 5.74, "PBE0-D3(BJ)": 5.75, "r²SCAN-D4": 5.71, "B2GP-PLYP-D3(BJ)": 5.57}, {"member": "MoF2(OH) (X = F)", "ωB97M-V": 9.34, "PBE0-D3(BJ)": 9.34, "r²SCAN-D4": 9.06, "B2GP-PLYP-D3(BJ)": 9.23, "CCSD(T)": 9.3}, {"member": "MoCl2(OH) (X = Cl)", "ωB97M-V": 9.08, "PBE0-D3(BJ)": 8.96, "r²SCAN-D4": 8.69, "B2GP-PLYP-D3(BJ)": 8.83, "CCSD(T)": 8.93}], "agreement": {"margin": 0.05, "all methods": {"on_each_member's_sign": {"agree": 3, "disagree": 0}, "on_each_pair's_order": {"agree": 3, "disagree": 0}}, "PBE0-D3(BJ) against ωB97M-V": {"on_each_member's_sign": {"agree": 3, "disagree": 0}, "on_each_pair's_order": {"agree": 3, "disagree": 0}, "mean_difference": -0.0367, "mean_absolute_difference_as_percent_of_the_mean_size": 0.5, "mean_absolute_difference_in_changes_between_members_as_percent_of_their_mean_size": 3.6}, "r²SCAN-D4 against ωB97M-V": {"on_each_member's_sign": {"agree": 3, "disagree": 0}, "on_each_pair's_order": {"agree": 3, "disagree": 0}, "mean_difference": -0.233, "mean_absolute_difference_as_percent_of_the_mean_size": 2.9, "mean_absolute_difference_in_changes_between_members_as_percent_of_their_mean_size": 10.0}, "B2GP-PLYP-D3(BJ) against ωB97M-V": {"on_each_member's_sign": {"agree": 3, "disagree": 0}, "on_each_pair's_order": {"agree": 3, "disagree": 0}, "mean_difference": -0.177, "mean_absolute_difference_as_percent_of_the_mean_size": 2.2, "mean_absolute_difference_in_changes_between_members_as_percent_of_their_mean_size": 3.9}, "CCSD(T) against ωB97M-V": {"on_each_member's_sign": {"agree": 2, "disagree": 0}, "on_each_pair's_order": {"agree": 1, "disagree": 0}, "mean_difference": -0.095, "mean_absolute_difference_as_percent_of_the_mean_size": 1.0, "mean_absolute_difference_in_changes_between_members_as_percent_of_their_mean_size": 42.3}}}, {"quantity": "the adiabatic ionisation energy, in eV", "methods_and_checks": ["Single points in PySCF, in a triple-zeta basis with diffuse functions (quadruple zeta for CCSD(T)), on ωB97X-D3(BJ) structures, with a shared spin–orbit shift and, unless the value is vertical, zero-point energy. A member may never have been made. Each ion has the lowest form that any start reached. Other isomers weren't searched for, and may lie lower. The check that follows covers only the members that are marked as within it. On 23 measured adiabatic ionisation energies of transition metals' compounds (small oxides, carbonyls, Cp compounds and three monofluorides), ωB97M-V is off by a mean of 0.22 eV (2.9%), which passes the limit of 5% that was set beforehand, as do its trends."], "members": [{"member": "MoCp2(OH) (X = Cp)", "ωB97M-V": 5.62, "PBE0-D3(BJ)": 5.61, "r²SCAN-D4": 5.61, "B2GP-PLYP-D3(BJ)": 5.45}, {"member": "MoF2(OH) (X = F)", "ωB97M-V": 8.68, "PBE0-D3(BJ)": 8.68, "r²SCAN-D4": 8.51, "B2GP-PLYP-D3(BJ)": 8.62, "CCSD(T)": 8.69}, {"member": "MoCl2(OH) (X = Cl)", "ωB97M-V": 8.52, "PBE0-D3(BJ)": 8.44, "r²SCAN-D4": 8.27, "B2GP-PLYP-D3(BJ)": 8.34, "CCSD(T)": 8.45}], "agreement": {"margin": 0.05, "all methods": {"on_each_member's_sign": {"agree": 3, "disagree": 0}, "on_each_pair's_order": {"agree": 3, "disagree": 0}}, "PBE0-D3(BJ) against ωB97M-V": {"on_each_member's_sign": {"agree": 3, "disagree": 0}, "on_each_pair's_order": {"agree": 3, "disagree": 0}, "mean_difference": -0.03, "mean_absolute_difference_as_percent_of_the_mean_size": 0.4, "mean_absolute_difference_in_changes_between_members_as_percent_of_their_mean_size": 2.6}, "r²SCAN-D4 against ωB97M-V": {"on_each_member's_sign": {"agree": 3, "disagree": 0}, "on_each_pair's_order": {"agree": 3, "disagree": 0}, "mean_difference": -0.143, "mean_absolute_difference_as_percent_of_the_mean_size": 1.9, "mean_absolute_difference_in_changes_between_members_as_percent_of_their_mean_size": 7.8}, "B2GP-PLYP-D3(BJ) against ωB97M-V": {"on_each_member's_sign": {"agree": 3, "disagree": 0}, "on_each_pair's_order": {"agree": 3, "disagree": 0}, "mean_difference": -0.137, "mean_absolute_difference_as_percent_of_the_mean_size": 1.8, "mean_absolute_difference_in_changes_between_members_as_percent_of_their_mean_size": 3.9}, "CCSD(T) against ωB97M-V": {"on_each_member's_sign": {"agree": 2, "disagree": 0}, "on_each_pair's_order": {"agree": 1, "disagree": 0}, "mean_difference": -0.03, "mean_absolute_difference_as_percent_of_the_mean_size": 0.5, "mean_absolute_difference_in_changes_between_members_as_percent_of_their_mean_size": 50.0}}}, {"quantity": "the adiabatic electron affinity, in eV", "methods_and_checks": ["Single points in PySCF, in a triple-zeta basis with diffuse functions (quadruple zeta for CCSD(T)), on ωB97X-D3(BJ) structures, with a shared spin–orbit shift and, unless the value is vertical, zero-point energy. A member may never have been made. Each ion has the lowest form that any start reached. Other isomers weren't searched for, and may lie lower. The check that follows covers only the members that are marked as within it. On 36 measured adiabatic electron affinities of transition metals' compounds (mostly oxides and carbonyls, with only two halides), ωB97M-V is off by a mean of 0.20 eV (9.8%), which passes the limit of 12% that was set beforehand, as do its trends."], "members": [{"member": "MoCp2(OH) (X = Cp)", "ωB97M-V": 0.67, "PBE0-D3(BJ)": 0.69, "r²SCAN-D4": 0.7, "B2GP-PLYP-D3(BJ)": 0.87}, {"member": "MoF2(OH) (X = F)", "note": "The methods disagree on the spin of MoF2(OH)⁻: the quintet is lower in PBE0-D3(BJ) and r²SCAN-D4, by up to 0.08 eV. The relaxed MoF2(OH)⁻ is taken as the triplet in every method. In the reference determinant of B2GP-PLYP-D3(BJ), MoF2(OH)⁻ is a mixture of spins (⟨S²⟩ is 2.17, against 2.00 for a pure triplet), which makes B2GP-PLYP-D3(BJ) less sure.", "ωB97M-V": 0.97, "PBE0-D3(BJ)": 0.83, "r²SCAN-D4": 0.87, "B2GP-PLYP-D3(BJ)": 0.96, "CCSD(T)": 1.04}, {"member": "MoCl2(OH) (X = Cl)", "ωB97M-V": 1.85, "PBE0-D3(BJ)": 1.77, "r²SCAN-D4": 1.73, "B2GP-PLYP-D3(BJ)": 1.77, "CCSD(T)": 1.85}], "agreement": {"margin": 0.05, "all methods": {"on_each_member's_sign": {"agree": 3, "disagree": 0}, "on_each_pair's_order": {"agree": 3, "disagree": 0}}, "PBE0-D3(BJ) against ωB97M-V": {"on_each_member's_sign": {"agree": 3, "disagree": 0}, "on_each_pair's_order": {"agree": 3, "disagree": 0}, "mean_difference": -0.0667, "mean_absolute_difference_as_percent_of_the_mean_size": 6.9, "mean_absolute_difference_in_changes_between_members_as_percent_of_their_mean_size": 13.6}, "r²SCAN-D4 against ωB97M-V": {"on_each_member's_sign": {"agree": 3, "disagree": 0}, "on_each_pair's_order": {"agree": 3, "disagree": 0}, "mean_difference": -0.0633, "mean_absolute_difference_as_percent_of_the_mean_size": 7.2, "mean_absolute_difference_in_changes_between_members_as_percent_of_their_mean_size": 12.7}, "B2GP-PLYP-D3(BJ) against ωB97M-V": {"on_each_member's_sign": {"agree": 3, "disagree": 0}, "on_each_pair's_order": {"agree": 3, "disagree": 0}, "mean_difference": 0.0367, "mean_absolute_difference_as_percent_of_the_mean_size": 8.3, "mean_absolute_difference_in_changes_between_members_as_percent_of_their_mean_size": 23.7}, "CCSD(T) against ωB97M-V": {"on_each_member's_sign": {"agree": 2, "disagree": 0}, "on_each_pair's_order": {"agree": 1, "disagree": 0}, "mean_difference": 0.035, "mean_absolute_difference_as_percent_of_the_mean_size": 2.5, "mean_absolute_difference_in_changes_between_members_as_percent_of_their_mean_size": 8.0}}}, {"quantity": "the peak of the total cross section for ionisation by electrons, in Å²", "methods_and_checks": ["The binary-encounter-Bethe (BEB) model, on PySCF's Hartree–Fock orbitals with its threshold moved to DFT's ionisation energy, or on G₀W₀'s levels from ωB97X-D3(BJ). Both have core potentials beyond Ne. On 1 measured peak cross section of a transition metal's compound, BEB on Hartree–Fock's levels is off by 0.30 Å² (2.0%), but that is too few to judge."], "members": [{"member": "MoCp2(OH) (X = Cp)", "BEB on Hartree–Fock's levels": 28.8, "BEB on G₀W₀'s levels": 34.0}, {"member": "MoF2(OH) (X = F)", "BEB on Hartree–Fock's levels": 7.91, "BEB on G₀W₀'s levels": 9.41}, {"member": "MoCl2(OH) (X = Cl)", "BEB on Hartree–Fock's levels": 12.0, "BEB on G₀W₀'s levels": 14.1}], "agreement": {"BEB on G₀W₀'s levels against BEB on Hartree–Fock's levels": {"on_each_member's_sign": {"agree": 3, "disagree": 0}, "on_each_pair's_order": {"agree": 3, "disagree": 0}, "mean_difference": 2.93, "mean_absolute_difference_as_percent_of_the_mean_size": 18.1, "mean_absolute_difference_in_changes_between_members_as_percent_of_their_mean_size": 17.7}}}, {"quantity": "the mean static electronic polarisability, in Å³", "methods_and_checks": ["ωB97M-V without its VV10 term, in PySCF, with all electrons in x2c-TZVPPall and diffuse functions. The polarisability is the electronic part alone, from the dipole in small static fields. The check that follows covers only the members that are marked as within it. On 16 measured polarisabilities (of hydrides, halides, three metallocenes and OsO4), ωB97M-V is off by a mean of 0.31 Å³ (3.6%), which passes the limit of 6% that was set beforehand, as do its trends."], "members": [{"member": "MoCp2(OH) (X = Cp)", "ωB97M-V": 21.1}, {"member": "MoF2(OH) (X = F)", "ωB97M-V": 6.25}, {"member": "MoCl2(OH) (X = Cl)", "ωB97M-V": 10.8}]}]}